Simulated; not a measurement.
{"formula": "Sc2Fe2Ge2C", "space_group": "C2/m", "property": "magnetic moments under pressure", "method": {"name": "r²SCAN, from cells of slightly less and more volume with the shape and atoms relaxed, at 0 K", "program": "dft", "known_error": "In our tests of r²SCAN on three strongly magnetic metals, the net moment's fall with pressure was within 12% of the measured one in two of them, but three times too small in YFe₂, and in 29 crystals whose d ln m/d ln V was 1 or more, another meta-GGA found no magnetic order in half, and typically differed by a factor of two in the rest."}, "notes": ["The remaining notes are on the crystal's structure and ground state.", "r²SCAN can give a metal moments that are too large, or that the real one lacks, and can choose the wrong order."], "structure": {"cell": {"a": 10.391, "b": 3.583, "c": 6.722, "beta": 124.36}, "sites": [["Sc", "4i", 0.4391, 0, 0.7249], ["Fe", "4i", 0.2003, 0, 0.0764], ["Ge", "4i", 0.1442, 0, 0.6589], ["C", "2a", 0, 0, 0]], "relaxed_in": "r²SCAN", "starting_structure": "a calculated one, made by putting other elements into a structure from the Materials Project or the Crystallography Open Database and relaxing it with the learned potential PET-OMat"}, "values": {"log_moment_slope_with_log_volume": 1.17, "hydrostatic_bulk_modulus_GPa": 121}, "ground_state": {"method": "r²SCAN", "program": "dft", "energy_above_hull_meV_per_atom": 0, "magnetic_order": "antiferromagnetic"}, "notes_on_the_results": {"notes": ["With 2% less and more volume (steps of 0.02 in ln V), and the shape and atoms relaxed, in the same magnetic order, the pressure changes by +2.52 and −2.31 GPa, which is a bulk modulus of 121 GPa. Each 1% of volume changes a by 0.35%, b by 0.28% and c by 0.42%, and the angles too.", "The integral of the spin density's size, which is 0.81 μB per atom, changes by −2.38% when squeezed and by +2.28% when stretched, so d ln m/d ln V is 1.17."]}, "run_times": {"this_property": ["r²SCAN relaxation in a fixed cell, 9 runs (14 atoms, 540 k-points, spin-polarised): from 39 s (2 steps) to 88 s (5 steps) on 16 vCPUs (AMD EPYC), summing to 8.4 min."]}}